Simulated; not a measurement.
{"formula": "W3MoTe6Se2", "space_group": "P-6m2", "property": "lattice thermal conductivity", "of": {"temperature_K": 600}, "method": {"name": "the phonons' Boltzmann equation with three-phonon, four-phonon and isotope scattering, and wave-like tunnelling between branches, on forces from r²SCAN+rVV10", "program": "The DFT code, phono3py 4.13 and FourPhonon 1.3, with our own scripts for the force constants", "known_error": "In our test of r²SCAN+rVV10 near 300 K on 14 crystals of layers or chains, and none of molecules, it was typically a factor of 1.4 from the measured value, and mostly too high."}, "notes": ["W and Mo are ordered here on sites with like surroundings, over which a real sample may mix them at random. The conductivity is the ordered model's. Scattering by disorder is left out, so the disordered alloy's may be several times lower, above all where it mixes unlike masses.", "The conductivity is a mean over directions, for the perfect lattice as it is at 0 K, whether or not that survives to this temperature.", "The force constants were fitted to the forces in 90 randomly displaced supercells, with Born charges found by perturbation theory with r²SCAN.", "Across weak bonds the value is the least sure: in three layered crystals, other random supercells moved it by 11 to 24%, and the ratio of the best direction to the worst by up to 37%.", "The strongest bonds set the cubic forces' share, which says little of a loosely held atom.", "The carriers' medians are weighted by the heat that each mode carries, and that of the free path needn't be the product of the other two. These medians follow whichever modes still carry the heat, so more scattering can raise them.", "The carriers' speed along a direction is only its part that way, and the figures that name no direction are of the mean.", "Branches are counted from the lowest at each wavevector.", "The phonons' mesh has 675 wavevectors, and a listed mode's share of the heat is that of all its equivalent wavevectors together. The modes nearest Γ also stand for the longer waves that the mesh misses, so their shares, and those of the lowest frequencies, depend on the mesh.", "The grains' walls are taken to scatter every phonon. The values by axis within one grain include tunnelling.", "An element's sites are numbered in the order in which the structure lists them.", "Wavevectors q are in the reciprocal axes of the conventional cell.", "The values leave out spin–orbit coupling.", "The remaining notes are on the crystal's structure and ground state.", "The ground state's two gaps alone don't show whether spin–orbit coupling has inverted the bands.", "With spin–orbit coupling a gap in r²SCAN+rVV10 is usually too narrow, unless the bands are inverted, so it needn't be nearer the real one than the gap without."], "caution": "Some of these results are doubtful; see the notes after them.", "structure": {"cell": {"a": 3.474, "c": 27.927}, "sites": [["W", "1a", 0, 0, 0], ["W", "2h", "1/3", "2/3", 0.2433], ["Mo", "1b", 0, 0, 0.5], ["Te", "2g", 0, 0, 0.178], ["Te", "2g", 0, 0, 0.3087], ["Te", "2h", "1/3", "2/3", 0.4348], ["Se", "2h", "1/3", "2/3", 0.0576]], "relaxed_in": "r²SCAN+rVV10", "starting_structure": "a calculated one from the Alexandria database"}, "values": {"conductivity_W_per_m_K": 10, "conductivity_by_axis_W_per_m_K": {"a": 15, "b": 15, "c": 0.55}, "isotopically_pure_conductivity_W_per_m_K": 11, "conductivity_in_100_nm_grains_W_per_m_K": 6.2, "conductivity_by_axis_within_one_100_nm_grain_W_per_m_K": {"a": 9.2, "b": 9.2, "c": 0.26}, "frequency_below_which_heat_is_carried_in_100_nm_grains_cm-1": {"50%": 64, "90%": 102}, "percent_of_heat_by_the_lowest_three_branches_in_100_nm_grains": 24, "lattice_thermal_diffusivity_mm2_per_s": 6.2, "isochoric_heat_capacity_MJ_per_m3_K": 1.68, "heat_carriers": {"median_free_path_nm": 60, "median_speed_km_per_s": 2.2, "median_lifetime_ps": 24, "percent_of_heat_capacity_that_carries_half_the_heat": 3.2}, "heat_carriers_along_the_best_direction": {"median_speed_km_per_s": 1.9, "median_lifetime_ps": 24, "percent_of_heat_capacity_that_carries_half_the_heat": 2.1}, "heat_carriers_along_the_worst_direction": {"median_speed_km_per_s": 1.2, "median_lifetime_ps": 81, "percent_of_heat_capacity_that_carries_half_the_heat": 0.05}, "frequency_below_which_heat_is_carried_cm-1": {"50%": 54, "90%": 94}, "percent_of_heat_by_frequency_cm-1": {"0 to 20": 5, "20 to 40": 28, "40 to 60": 24, "60 to 80": 24, "80 to 100": 12, "100 to 120": 4, "over 120": 3}, "percent_of_heat_by_branch": {"1": 8, "2": 8, "3": 8, "4": 8, "5": 6, "6": 7, "7 to 36": 56}, "modes_that_carry_the_most_heat": [{"branch": 8, "at": "q = (1/15, 0, 1/3)", "equivalent_wavevectors": 12, "frequency_cm-1": 31, "speed_km_per_s": 3.5, "lifetime_ps": 63, "percent_of_heat": 3.6}, {"branch": 8, "at": "q = (1/15, 0, 0)", "equivalent_wavevectors": 6, "frequency_cm-1": 30, "speed_km_per_s": 3.9, "lifetime_ps": 68, "percent_of_heat": 2.9}, {"branch": 3, "at": "q = (1/15, 0, 1/3)", "equivalent_wavevectors": 12, "frequency_cm-1": 21, "speed_km_per_s": 2.5, "lifetime_ps": 85, "percent_of_heat": 2.3}, {"branch": 9, "at": "q = (1/15, 1/15, 1/3)", "equivalent_wavevectors": 12, "frequency_cm-1": 50, "speed_km_per_s": 3.2, "lifetime_ps": 44, "percent_of_heat": 1.6}, {"branch": 2, "at": "q = (1/15, 0, 0)", "equivalent_wavevectors": 6, "frequency_cm-1": 20, "speed_km_per_s": 2.6, "lifetime_ps": 96, "percent_of_heat": 1.6}, {"branch": 11, "at": "q = (2/15, 1/15, 1/3)", "equivalent_wavevectors": 24, "frequency_cm-1": 75, "speed_km_per_s": 2.9, "lifetime_ps": 25, "percent_of_heat": 1.5}, {"branch": 12, "at": "q = (1/15, 0, 1/3)", "equivalent_wavevectors": 12, "frequency_cm-1": 38, "speed_km_per_s": 3.2, "lifetime_ps": 40, "percent_of_heat": 1.4}, {"branch": 11, "at": "q = (1/15, 0, 1/3)", "equivalent_wavevectors": 12, "frequency_cm-1": 36, "speed_km_per_s": 3.1, "lifetime_ps": 41, "percent_of_heat": 1.3}], "heat_capacity_weighted_anharmonic_linewidth_percent_of_frequency": 0.71, "cubic_forces_at_classical_thermal_displacements_percent_of_harmonic": 19, "four_phonon_percent_of_heat_carrying_phonons_scattering": 5, "tunnelling_percent_of_conductivity": 0}, "ground_state": {"method": "r²SCAN+rVV10", "program": "dft", "energy_above_hull_meV_per_atom": 41, "magnetic_order": "none"}, "notes_on_the_results": {"notes": ["The conductivity would be 8% higher without four-phonon scattering, and 11% lower in the relaxation-time approximation.", "Our own correction for the longest sound waves, which phono3py's mesh samples poorly, gives 6% of the conductivity.", "By the fitted force constants, the lowest optical mode at Γ is 15 cm⁻¹, moving the atoms mostly perpendicular to c, with 58% of its kinetic energy on Te (29% on Te1 and 29% on Te2) and 42% on W (42% on W2); and the lowest mode of the waves that double the cell, at A, is 8 cm⁻¹, moving the atoms mostly perpendicular to c, with 64% of its kinetic energy on Te (29% on Te3 and 18% on Te2), 25% on W (25% on W2) and 11% on Mo. Under 40 cm⁻¹ the fit can be off by tens of cm⁻¹, and can hide a weak instability. A mode can be low because its atoms are heavy, so these shares needn't show which atom is held most loosely.", "In its harmonic spectrum, by frozen waves, a mode at Γ or on the zone's boundary is too soft, beside the calculation's noise, to be sure of its frequency or that it's real.", "The remaining notes are on the crystal's structure and ground state.", "In r²SCAN+rVV10, a gap as narrow as this crystal's is often half the real one, or less."]}, "run_times": {"this_property": ["Drawing of randomly displaced supercells: 2 s on 4 vCPUs (AMD EPYC).", "r²SCAN+rVV10 single point, 94 runs: from 14 s (36 atoms, 9 k-points) to 91 s (60 atoms, 10 k-points) on 16 vCPUs (Intel Xeon), summing to 60 min.", "r²SCAN DFPT permittivity and Born charges with their ground state (12 atoms, 242 k-points, 648-point k-mesh for the density and further k-points of its own for the field's response): 2.3 min on 16 vCPUs (Intel Xeon).", "phono3py and FourPhonon, phonon Boltzmann transport with three-phonon scattering and randomly sampled four-phonon processes, after a fit of force constants to given forces (12 atoms, 675 three-phonon q-points): 2.8 min on 16 vCPUs (Intel Xeon).", "Together these used 17 vCPU-hours."]}}